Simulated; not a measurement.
{"formula": "LiPdIrF6", "space_group": "P-31c", "property": "magnetic ordering temperature, exchange couplings and magnons", "method": {"name": "r²SCAN fit to collinear orders' energies, with a classical Monte Carlo", "program": "The DFT code and UppASD 6.0.2", "known_error": "On insulators in our tests, it came within a quarter of the measured ordering temperature for 8 of 17, and was mostly too high."}, "notes": ["The couplings are from the energies of collinear orders, with the relaxed crystal held. 11 runs were made, in cells of up to 36 atoms. The k-meshes have 24 to 48 points.", "The magnons are from linear spin-wave theory without anisotropy.", "The Curie–Weiss temperature is much rougher than an ordering temperature, and can have the wrong sign where couplings compete.", "A coupling's neighbours are the number of such pairs that an atom of its first site has, on average.", "With the same couplings, quantum spins S would have mean-field and Curie–Weiss temperatures (S + 1)/S times as large as these classical ones.", "The values leave out spin–orbit coupling.", "The remaining notes are on the crystal's structure and ground state.", "With spin–orbit coupling a gap in r²SCAN is usually too narrow, so it needn't be nearer the real one than the gap without.", "r²SCAN can choose the wrong magnetic order, or give one to a crystal that really has none."], "caution": "The crystal's structure or ground state is in some doubt; see the notes after the results.", "values": {"neel_temperature_K": 75, "mean_field_temperature_K": 90, "curie_weiss_temperature_K": -58, "model_keeps_the_order": true, "magnon_bandwidth_meV": 25, "fastest_magnon_speed_km_per_s": 14, "slowest_magnon_speed_km_per_s": 11, "mean_spins_with_what_they_induce_μB": {"Pd": 2.0}, "chief_couplings": [{"pair": "Pd–Pd", "distance_Å": 4.66, "neighbours": 2, "spins": "opposed", "J_meV": -1.18}, {"pair": "Pd–Pd", "distance_Å": 5.18, "neighbours": 6, "spins": "parallel", "J_meV": 0.7}, {"pair": "Pd–Pd", "distance_Å": 6.97, "neighbours": 6, "spins": "opposed", "J_meV": -2.81}, {"pair": "Pd–Pd", "distance_Å": 9.32, "neighbours": 2, "spins": "parallel", "J_meV": -0.03}]}, "structure": {"cell": {"a": 5.178, "c": 9.323}, "sites": [["Li", "2c", "1/3", "2/3", 0.25], ["Pd", "2b", 0, 0, 0], ["Ir", "2d", "2/3", "1/3", 0.25], ["F", "12i", -0.0002, 0.3491, 0.6346]], "relaxed_in": "r²SCAN", "starting_structure": "a calculated one from the Alexandria database"}, "ground_state": {"method": "r²SCAN", "program": "dft", "energy_above_hull_meV_per_atom": 16, "magnetic_order": "antiferromagnetic"}, "notes_on_the_results": {"notes": ["They are fitted to E = −Σ J e·e over pairs of unit vectors, so a positive J favours parallel spins. There are 4 couplings, out to 9.3 Å, which take in those of longer bonds. The fit has no separate term for 2 bonds within that reach, the shortest at 6.97 Å, so their couplings are either missing or taken in by others. The fit misses the energies by 0.02 meV per spin, where those energies span 19 meV per spin.", "All of one atom's couplings add up to: Pd +23.4 meV. In such a sum each counts as positive where it favours this order. In the model, parallel spins lie 19 meV per spin above this order, with the structure held.", "In the model this order is stable against every small turn, so no spiral, canting or other order lies lower.", "The remaining notes are on the crystal's structure and ground state.", "Without a U, the gap in r²SCAN of a compound with moments on an open d shell can be several times too narrow."]}, "run_times": {"this_property": ["r²SCAN single point, 2 runs (18 atoms, 48 k-points, spin-polarised): 16 to 28 s each on 4 vCPUs (Intel Xeon).", "r²SCAN single point, 9 runs (36 atoms, spin-polarised): from 8 s to 28 s (both of those: 24 k-points) on 16 vCPUs, summing to 3.0 min.", "UppASD, classical Heisenberg Monte Carlo temperature scan with the model's ground state and spin waves (2 spins and 16 couplings per cell, supercells of some thousands of spins): 15 s on 16 vCPUs (Intel Xeon).", "Together these used 54 vCPU-minutes."]}}